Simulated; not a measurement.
{"material": "amorphous Si₈₈Zr₁₂ oxynitride with 83% N", "family": "silicate glasses and oxynitrides", "design": {"base": "Si", "second": "Zr", "second_percent": 12, "third": null, "third_percent": 0, "fourth": null, "fourth_percent": 0, "nitrogen": 83}, "nominal_atomic_percent": {"N": 48.61, "O": 9.96, "Si": 36.46, "Zr": 4.97}, "method": "One cell of this glass, which learned potentials quenched from the melt and DFT then relaxed. One cell's values scatter about the glass's. Springs kept the hot anions from pairing. So fast a quench leaves more disorder than a real glass has, and the composition may really crystallise or unmix. VASP then calculated the cells in r²SCAN+rVV10 at one k-point, without spin. A cell counts as relaxed if no force is over 0.15 eV/Å. A learned potential proposes how the ions follow a strain or a field, and directions in which it slides are pinned. That can leave one cell's modulus a fifth too high. The moduli are Voigt's averages, an upper bound. Neighbours are counted within 1.32 times the cation's usual distance to its three nearest anions, and their means are over the cations. The mean bond length averages each kind of bond's median. The formation energy is from the elements' crystals and molecules, whose runs had their own cutoff and k-meshes, with no correction. The electrons' responses are plain r²SCAN's. The spectrum is of independent electrons on a finer mesh, with the empty bands raised by HSE06's shift. Tauc's line is fitted where α is 30,000 to 200,000 per cm, and no gap is given where it ends well below the cells' lowest transitions. The index is at 633 nm, from ε∞ in a finite field, with that spectrum's dispersion.", "check_against_measurements": {"summary": "Against measurements on dense films and bulk glasses of oxides and oxynitrides, this method's mean error, and its root-mean-square error in a change, were: density 1% low and 5% (45 cases); Young's modulus 18% low and 21% (29 cases); index 1% high and 3% (34 cases); dielectric constant κ 3% low and 37% (76 cases); Tauc gap 13% low and 23% (31 cases, and 1 with no value). Over amorphous materials of all sorts, they were 1% high and 2% for 50 bond lengths, and 1% high and 13% for 53 coordination numbers. No formation energy or thermal conductivity was compared.", "properties": {"density": {"bar": "met", "least_change_taken_as_resolved": "12%"}, "Young's modulus": {"bar": "missed, with an error in a change of 21% (23% among films), against a bar of 11% and 64% for predicting no change", "least_change_taken_as_resolved": "26%"}, "refractive index": {"bar": "missed, with an error in a change of 4.1% among films, against a bar of 3.5% and 19% for predicting no change", "least_change_taken_as_resolved": "7%"}, "dielectric constant κ": {"bar": "missed, with an error in a change of 37% (45% among films), against a bar of 15% and 90% for predicting no change", "least_change_taken_as_resolved": "45%"}, "Tauc gap": {"bar": "missed, with an error in a change of 23%, against a bar of 9% and 39% for predicting no change", "least_change_taken_as_resolved": "26%"}, "mean bond length": {"bar": "missed, with an error in a change of 2.7% among films, against a bar of 2% and 22% for predicting no change", "least_change_taken_as_resolved": "4%"}, "mean coordination number": {"bar": "missed, with an error in a change of 13% (15% among films), against a bar of 10% and 69% for predicting no change", "least_change_taken_as_resolved": "17%"}}}, "atoms_in_the_cell": {"N": 48, "O": 10, "Si": 36, "Zr": 5}, "density_g_per_cm3": 3.247, "youngs_modulus_gpa": 171.13, "mean_coordination": 4.049, "mean_bond_length_angstrom": 1.791, "formation_energy_ev_per_atom": -1.371, "bulk_modulus_gpa": 143.713, "shear_modulus_gpa": 65.741, "failures": [], "structure_from_the_learned_potential": {"cubic_cell_side_angstrom": 10.562, "positions_angstrom": {"N": [[0.718, 1.918, 2.004], [5.052, 2.931, 9.037], [8.818, 7.302, 1.938], [8.117, 7.815, 7.413], [6.125, 3.323, 3.643], [2.252, 2.637, 9.034], [4.28, 9.883, 1.225], [1.653, 0.161, 10.409], [9.758, 6.957, 5.444], [7.994, 10.509, 8.519], [8.477, 9.011, 0.22], [3.851, 6.985, 6.825], [5.853, 0.572, 3.357], [6.513, 8.765, 2.348], [4.162, 0.588, 9.268], [3.64, 2.109, 6.625], [7.46, 3.321, 8.312], [3.707, 4.538, 10.555], [10.531, 9.07, 8.756], [5.433, 8.502, 8.596], [6.194, 3.486, 0.899], [10.52, 0.813, 4.289], [2.769, 9.475, 7.967], [4.9, 5.478, 2.348], [3.56, 1.953, 1.135], [5.244, 0.099, 6.891], [10.405, 9.92, 1.798], [10.528, 5.398, 2.33], [7.88, 4.965, 2.627], [10.235, 3.551, 8.297], [9.278, 1.254, 0.053], [2.797, 2.234, 4.067], [6.802, 1.481, 5.442], [0.425, 7.434, 0.378], [2.307, 10.425, 2.895], [8.967, 4.78, 0.038], [8.611, 4.9, 6.338], [1.105, 4.964, 10.255], [3.466, 5.123, 4.804], [2.283, 4.644, 7.585], [0.979, 1.819, 6.546], [10.019, 6.281, 8.433], [4.077, 7.993, 3.469], [5.939, 6.581, 4.586], [6.325, 8.993, 5.225], [6.007, 5.896, 8.601], [5.113, 4.438, 6.693], [9.8, 9.826, 6.324]], "O": [[2.488, 6.267, 1.746], [1.943, 7.208, 8.761], [1.399, 8.045, 6.282], [8.99, 1.965, 6.582], [4.232, 7.09, 0.023], [10.162, 3.445, 4.277], [6.697, 7.013, 0.229], [0.522, 8.726, 4.018], [6.743, 0.414, 0.587], [8.44, 1.924, 2.976]], "Si": [[3.572, 5.335, 6.55], [0.405, 7.443, 9.228], [8.853, 3.52, 7.257], [9.832, 8.451, 1.13], [4.659, 3.143, 0.237], [0.623, 10.133, 3.285], [9.01, 5.619, 1.572], [3.894, 5.876, 1.031], [1.017, 5.948, 1.155], [2.38, 1.838, 5.609], [4.509, 9.829, 8.198], [8.952, 9.26, 7.772], [0.176, 0.752, 0.801], [8.134, 10.555, 10.25], [1.464, 9.855, 8.972], [2.548, 7.845, 7.374], [4.414, 6.215, 3.881], [10.065, 2.163, 3.326], [6.957, 1.867, 3.762], [5.922, 8.129, 3.865], [1.245, 3.125, 7.717], [6.299, 4.427, 2.376], [2.458, 4.368, 9.401], [9.095, 6.463, 6.956], [3.459, 9.24, 2.565], [10.137, 0.908, 5.961], [0.029, 8.399, 5.52], [5.565, 7.158, 9.616], [5.9, 0.017, 5.261], [5.897, 10.288, 1.857], [10.195, 4.885, 9.394], [3.745, 2.036, 8.355], [3.408, 0.479, 0.221], [5.895, 4.288, 8.197], [7.466, 8.004, 1.194], [2.434, 1.674, 2.499]], "Zr": [[7.979, 3.039, 10.453], [9.311, 5.274, 4.223], [6.054, 7.231, 6.764], [4.624, 3.342, 4.984], [6.825, 1.335, 7.503]]}}, "structure_relaxed_by_dft": {"cubic_cell_side_angstrom": 10.556, "positions_angstrom": {"N": [[0.705, 1.927, 2.003], [5.059, 2.911, 9.023], [8.815, 7.293, 1.951], [8.118, 7.802, 7.402], [6.117, 3.321, 3.659], [2.26, 2.636, 9.009], [4.271, 9.883, 1.239], [1.648, 0.172, 10.396], [9.765, 6.942, 5.443], [7.994, 10.493, 8.512], [8.475, 9.006, 0.229], [3.858, 6.999, 6.824], [5.859, 0.564, 3.351], [6.512, 8.761, 2.347], [4.165, 0.581, 9.275], [3.634, 2.122, 6.603], [7.456, 3.319, 8.324], [3.724, 4.536, 10.529], [10.528, 9.066, 8.75], [5.449, 8.496, 8.589], [6.179, 3.469, 0.91], [10.493, 0.811, 4.282], [2.778, 9.484, 7.949], [4.888, 5.457, 2.349], [3.544, 1.956, 1.131], [5.235, 0.128, 6.892], [10.409, 9.919, 1.784], [10.528, 5.386, 2.337], [7.884, 4.923, 2.61], [10.235, 3.547, 8.291], [9.263, 1.261, 0.046], [2.806, 2.259, 4.054], [6.8, 1.477, 5.442], [0.426, 7.422, 0.386], [2.301, 10.438, 2.905], [8.975, 4.762, 0.044], [8.602, 4.894, 6.346], [1.115, 4.951, 10.262], [3.437, 5.143, 4.806], [2.273, 4.654, 7.579], [0.971, 1.826, 6.528], [10.024, 6.27, 8.437], [4.077, 7.982, 3.466], [5.935, 6.566, 4.571], [6.287, 8.984, 5.233], [6.003, 5.885, 8.605], [5.092, 4.457, 6.691], [9.792, 9.815, 6.314]], "O": [[2.496, 6.255, 1.741], [1.946, 7.223, 8.759], [1.404, 8.048, 6.271], [8.969, 1.962, 6.592], [4.245, 7.092, 0.029], [10.142, 3.431, 4.295], [6.71, 6.993, 0.237], [0.526, 8.724, 4.01], [6.736, 0.414, 0.572], [8.423, 1.916, 2.966]], "Si": [[3.546, 5.356, 6.553], [0.405, 7.442, 9.23], [8.842, 3.517, 7.276], [9.831, 8.445, 1.14], [4.653, 3.125, 0.234], [0.615, 10.133, 3.276], [9.009, 5.611, 1.573], [3.903, 5.866, 1.021], [1.022, 5.941, 1.159], [2.376, 1.823, 5.59], [4.516, 9.823, 8.193], [8.955, 9.244, 7.771], [0.174, 0.764, 0.786], [8.131, 10.543, 10.242], [1.466, 9.858, 8.955], [2.552, 7.857, 7.367], [4.391, 6.223, 3.869], [10.05, 2.159, 3.314], [6.945, 1.86, 3.766], [5.915, 8.126, 3.861], [1.251, 3.128, 7.694], [6.292, 4.415, 2.381], [2.461, 4.358, 9.399], [9.108, 6.454, 6.958], [3.442, 9.236, 2.576], [10.124, 0.912, 5.957], [0.03, 8.392, 5.51], [5.577, 7.156, 9.613], [5.885, 0.022, 5.263], [5.889, 10.281, 1.849], [10.201, 4.876, 9.395], [3.747, 2.019, 8.335], [3.396, 0.474, 0.225], [5.885, 4.284, 8.194], [7.467, 7.996, 1.202], [2.426, 1.687, 2.501]], "Zr": [[7.963, 3.045, 10.488], [9.316, 5.262, 4.222], [6.066, 7.201, 6.746], [4.58, 3.376, 4.959], [6.845, 1.331, 7.505]]}}, "run_times": ["melt and quench on the learned potential PET-MAD-S 1.6 (with VASP's single points, to correct its pressure), 6 runs (99 to 101 atoms): 5,322 to 7,425 s each on 4 vCPUs (AMD EPYC).", "r²SCAN+rVV10 relaxation in VASP, 6 runs (99 to 101 atoms): 216 to 394 s each on 16 vCPUs (AMD EPYC, Intel Xeon).", "r²SCAN response to a field in VASP, 4 runs (99 atoms): 859 to 1,287 s each on 16 vCPUs (AMD EPYC, Intel Xeon).", "r²SCAN+rVV10 force constants in VASP, 4 runs (99 atoms): 290 to 582 s each on 16 vCPUs (AMD EPYC, Intel Xeon).", "r²SCAN+rVV10 elastic constants in VASP, 6 runs (99 to 101 atoms): 507 to 1,079 s each on 16 vCPUs (AMD EPYC, Intel Xeon).", "HSE06 levels in VASP, 4 runs (99 atoms): 102 to 142 s each on 16 vCPUs (AMD EPYC).", "r²SCAN optical spectrum in VASP, 4 runs (99 atoms): 390 to 668 s each on 16 vCPUs (AMD EPYC, Intel Xeon)."]}